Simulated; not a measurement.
{"formula": "HfTaNb3", "space_group": "Cmcm", "property": "orbital make-up of the electronic states", "method": {"name": "r²SCAN, with Löwdin's projections of the states", "program": "our DFT code", "known_error": "In our tests on 61 crystals, our DFT code and VASP agreed within 0.05 eV on a centre and 1 point on a share nine times in ten, but another choice of orbitals often changes a share by 10 to 60% of itself, and typically moves a centre by 0.1 eV, or by 0.3 for an early metal's d and 0.7 for a metal's p."}, "notes": ["Our DFT code projects the states on free atoms' orbitals, made orthogonal by Löwdin's method, and our own script averages over energy, so counts and shares are approximate.", "A shell's centre is the mean energy of the middle 80% of its filled states, over all its element's atoms, and its marks are the means around their 10% and 90% points. Its count includes its share of the bonds, so a formally empty shell has one too.", "Energies are from the Fermi level, and states are counted down to −17 eV. A shell may have gaps between its marks, so its centre is a mean and needn't be a level. Weight in a distant band can pull a mark far out, and the centre too.", "Densities of states are of both spins, and are converged to about 5%, except beside narrow peaks and in dips. Those at the Fermi level are averaged over about 0.1 eV, so beside a steep edge they take in its tail.", "The rest of the states lies in shells that aren't named, such as most elements' outer s, or in no orbital, as between the atoms. Most metals' empty p shells aren't projected on, so their neighbours' counts and shares take in part of that weight.", "These states are calculated without spin–orbit coupling, which would split Hf 5d and Ta 5d."], "structure": {"cell": {"a": 4.698, "b": 16.889, "c": 4.736}, "sites": [["Hf", "4c", 0, 0.0539, 0.25], ["Ta", "4c", 0, 0.2484, 0.25], ["Nb", "4c", 0, 0.4445, 0.25], ["Nb", "4c", 0, 0.655, 0.25], ["Nb", "4c", 0, 0.8467, 0.25]], "relaxed_in": "r²SCAN", "starting_structure": "a calculated one from the Alexandria database"}, "values": {"filled_shells": {"Hf 5d": {"electrons_per_atom": 3.0, "centre_eV": -1.58, "lower_mark_eV": -3.2, "upper_mark_eV": -0.2}, "Ta 5d": {"electrons_per_atom": 3.9, "centre_eV": -1.69, "lower_mark_eV": -3.4, "upper_mark_eV": -0.3}, "Nb 4d": {"electrons_per_atom": 4.3, "centre_eV": -1.58, "lower_mark_eV": -3.3, "upper_mark_eV": -0.3}}, "states_at_the_fermi_level_per_eV_per_atom": 1.45, "mean_states_per_eV_per_atom_in_ranges_from_the_fermi_level": {"−1.5 to 0 eV": 1.56, "−0.3 to 0 eV": 1.68, "0 to 0.3 eV": 1.3, "0 to 1.5 eV": 0.73}, "shares_at_the_fermi_level_percent": {"Nb 4d": 53, "Hf 5d": 17, "Ta 5d": 15, "the rest": 15}, "states_at_the_fermi_level_per_eV_per_atom_of_its_element": {"Hf 5d": 1.22, "Ta 5d": 1.08, "Nb 4d": 1.28}}, "ground_state": {"method": "r²SCAN", "program": "our DFT code", "energy_above_hull_meV_per_atom": 63, "magnetic_order": "none"}, "notes_on_the_results": {"notes": ["Within 1.5 eV of the Fermi level the density of states, per eV and atom and averaged over about 0.1 eV, is highest (1.96) at −1.30 eV. It stays above half of that from −1.63 to +0.47 eV, which reaches beyond those 1.5 eV. Within 1.5 eV of the Fermi level it is lowest (0.28) at +1.45 eV."]}, "run_times": {"this_property": ["Our DFT code, r²SCAN single point with density of states (10 atoms, 8×8×8 k-mesh, 3,150-point k-mesh for the density of states): 72 s on 16 vCPUs (Intel Xeon)."]}}